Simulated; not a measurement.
{"formula": "Ba2MgAu3In4", "space_group": "P-4m2", "property": "orbital make-up of the electronic states", "method": {"name": "r²SCAN, with Löwdin's projections of the states", "program": "our DFT code", "known_error": "In our tests on 61 crystals, our DFT code and VASP agreed within 0.05 eV on a centre and 1 point on a share nine times in ten, but another choice of orbitals often changes a share by 10 to 60% of itself, and typically moves a centre by 0.1 eV, or by 0.3 for an early metal's d and 0.7 for a metal's p."}, "notes": ["Our DFT code projects the states on free atoms' orbitals, made orthogonal by Löwdin's method, and our own script averages over energy, so counts and shares are approximate.", "A shell's centre is the mean energy of the middle 80% of its filled states, over all its element's atoms, and its marks are the means around their 10% and 90% points. Its count includes its share of the bonds, so a formally empty shell has one too.", "Energies are from the Fermi level, and states are counted down to −12 eV, or −17 for Ba 5p, In 5s and In 5p. A shell may have gaps between its marks, so its centre is a mean and needn't be a level. Weight in a distant band can pull a mark far out, and the centre too.", "Densities of states are of both spins, and are converged to about 5%, except beside narrow peaks and in dips. Those at the Fermi level are averaged over about 0.1 eV, so beside a steep edge they take in its tail.", "The rest of the states lies in shells that aren't named, such as most elements' outer s, or in no orbital, as between the atoms. Most metals' empty p shells aren't projected on, so their neighbours' counts and shares take in part of that weight.", "The empty d shell of Ba is projected on for the shares, and not for the counts.", "The d shell of Ba is wide enough to take in part of the neighbours' states, so its weight at the Fermi level can be too high.", "These states are calculated without spin–orbit coupling, which would split Au 5d, Ba 5p and In 5p."], "structure": {"cell": {"a": 4.746, "c": 11.896}, "sites": [["Ba", "2g", 0, 0.5, 0.2538], ["Mg", "1a", 0, 0, 0], ["Au", "1b", 0.5, 0.5, 0], ["Au", "2g", 0, 0.5, 0.6307], ["In", "1c", 0.5, 0.5, 0.5], ["In", "1d", 0, 0, 0.5], ["In", "2g", 0, 0.5, 0.8652]], "relaxed_in": "r²SCAN", "starting_structure": "a calculated one from the Alexandria database"}, "values": {"filled_shells": {"Ba 5p": {"electrons_per_atom": 6.0, "centre_eV": -13.68, "lower_mark_eV": -13.8, "upper_mark_eV": -13.3}, "Au 5d": {"electrons_per_atom": 9.7, "centre_eV": -4.6, "lower_mark_eV": -5.4, "upper_mark_eV": -3.7}, "In 5s": {"electrons_per_atom": 1.5, "centre_eV": -5.35, "lower_mark_eV": -7.7, "upper_mark_eV": -1.6}, "In 5p": {"electrons_per_atom": 2.6, "centre_eV": -2.26, "lower_mark_eV": -6.3, "upper_mark_eV": -0.2}}, "states_at_the_fermi_level_per_eV_per_atom": 0.57, "mean_states_per_eV_per_atom_in_ranges_from_the_fermi_level": {"−1.5 to 0 eV": 0.49, "−0.3 to 0 eV": 0.64, "0 to 0.3 eV": 0.51, "0 to 1.5 eV": 0.39}, "shares_at_the_fermi_level_percent": {"In 5p": 56, "Ba 5d": 25, "Au 5d": 5, "In 5s": 4, "the rest": 10}, "states_at_the_fermi_level_per_eV_per_atom_of_its_element": {"Ba 5d": 0.71, "Au 5d": 0.1, "In 5s": 0.053, "In 5p": 0.8}}, "ground_state": {"method": "r²SCAN", "program": "our DFT code", "energy_above_hull_meV_per_atom": 65, "magnetic_order": "none"}, "notes_on_the_results": {"notes": ["Within 1.5 eV of the Fermi level the density of states, per eV and atom and averaged over about 0.1 eV, is highest (0.70) at −0.30 eV. It stays above half of that from −1.73 to +0.78 eV, which reaches beyond those 1.5 eV. Within 1.5 eV of the Fermi level it is lowest (0.29) at the upper end of that range."]}, "run_times": {"this_property": ["Our DFT code, r²SCAN single point with density of states, 2 runs (10 atoms, 192 k-points, 1,176-point k-mesh for the density of states): 43 to 55 s each on 16 vCPUs (AMD EPYC).", "Of these, the runs added for the analysis of the shells (methods run: r²SCAN) used 15 vCPU-minutes.", "Of these, the runs added for the analysis of the Fermi level (methods run: r²SCAN) used 11 vCPU-minutes.", "A calculation may also rest on runs that weren't added for it."]}}